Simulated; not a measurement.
{"formula": "CoGa2Cl8", "space_group": "C2/c", "property": "electric field gradients and quadrupole couplings", "method": {"name": "r²SCAN+U+rVV10 (U = 2.3 eV on Co)", "program": "dft", "known_error": "In our tests on 74 crystals, none a known magnet or with a U, 83 quadrupole couplings lay typically 10% from the measured ones, but small ones can be far off, and in four salts with nearly degenerate d orbitals Fe's Mössbauer splittings were mostly 1.6 to 3 times too large."}, "notes": ["The gradients are for atoms at rest. Vzz is the tensor's principal value of largest size. A coupling is the size of eQVzz/h, for the isotope's tabulated quadrupole moment Q (Stone, IAEA, INDC(NDS)-0833, 2021). A site's number counts its element's sites in the structure's order.", "The gradients are those of the magnetic state, whose order, uneven filling of the orbitals or slight distortion can give a site a gradient or an asymmetry that the structure's symmetry forbids. Where it makes a site's atoms differ, the largest is given. An NQR line leaves out the hyperfine field of that order, which would split it.", "The remaining notes are on the crystal's structure and ground state.", "In our tests on five chlorides and bromides, the gap in r²SCAN with a U was up to 1.5 eV too narrow.", "r²SCAN+U+rVV10 can choose the wrong magnetic order, or give one to a crystal that really has none."], "caution": "Some of these results are doubtful; see the notes after them.", "structure": {"cell": {"a": 16.918, "b": 7.42, "c": 11.638, "beta": 131.72}, "sites": [["Co", "4e", 0, -0.0107, 0.25], ["Ga", "8f", 0.0894, 0.2551, 0.536], ["Cl", "8f", 0.0717, 0.2298, 0.1937], ["Cl", "8f", 0.0867, 0.2526, 0.723], ["Cl", "8f", 0.1553, 0.0036, 0.5253], ["Cl", "8f", 0.1688, 0.4923, 0.5569]], "relaxed_in": "r²SCAN+U+rVV10 (U = 2.3 eV on Co)", "starting_structure": "a calculated one from the Alexandria database"}, "values": {"sites": {"Co": {"Vzz_1e21_V_per_m2": 8.6, "asymmetry": 0.26, "isotope": "59Co", "quadrupole_coupling_size_MHz": 87.4, "highest_NQR_line_MHz": 18.6}, "Ga": {"Vzz_1e21_V_per_m2": -5.0, "asymmetry": 0.58, "isotope": "69Ga", "quadrupole_coupling_size_MHz": 20.7, "highest_NQR_line_MHz": 10.9}, "Cl1": {"Vzz_1e21_V_per_m2": 13.8, "asymmetry": 0.94, "Vzz_axis": "towards a neighbouring Ga", "isotope": "35Cl", "quadrupole_coupling_size_MHz": 27.3, "highest_NQR_line_MHz": 15.5}, "Cl2": {"Vzz_1e21_V_per_m2": 17.0, "asymmetry": 0.46, "Vzz_axis": "towards a neighbouring Ga", "isotope": "35Cl", "quadrupole_coupling_size_MHz": 33.6, "highest_NQR_line_MHz": 17.4}, "Cl3": {"Vzz_1e21_V_per_m2": 13.6, "asymmetry": 0.96, "Vzz_axis": "towards a neighbouring Ga", "isotope": "35Cl", "quadrupole_coupling_size_MHz": 26.9, "highest_NQR_line_MHz": 15.4}, "Cl4": {"Vzz_1e21_V_per_m2": 20.5, "asymmetry": 0.05, "Vzz_axis": "towards a neighbouring Ga", "isotope": "35Cl", "quadrupole_coupling_size_MHz": 40.4, "highest_NQR_line_MHz": 20.2}}}, "ground_state": {"method": "r²SCAN+U+rVV10", "program": "dft", "energy_above_hull_meV_per_atom": 0, "magnetic_order": "antiferromagnetic", "kind_of_order_is_decided_in_this_method": false}, "notes_on_the_results": {"notes": ["By Löwdin's projections, Cl1's p orbital along the axis of Vzz holds 1.64 electrons, and the two across it 1.88 each on average; Cl2's p orbital along the axis of Vzz holds 1.63 electrons, and the two across it 1.90 each on average; Cl4's p orbital along the axis of Vzz holds 1.59 electrons, and the two across it 1.91 each on average. These counts move charge from anions to cations, so they compare only between sites with like neighbours, and to about 0.03 electron. In our tests such counts followed large changes of a gradient, but not always those of about 10%.", "Where the asymmetry is near 1, Vzz's sign and axis say little.", "The remaining notes are on the crystal's structure and ground state.", "The magnetic order is undecided, since the lowest states are too close to rank with confidence.", "The electrons with a U may settle in several states, and this is the lowest that a search found in this cell."]}, "run_times": {"this_property": ["r²SCAN+U+rVV10 single point with electric field gradients (22 atoms, 75 k-points, spin-polarised): 2.0 min on 16 vCPUs (Intel Xeon).", "r²SCAN+U+rVV10 single point (22 atoms, 75 k-points, spin-polarised): 2.3 min on 16 vCPUs (Intel Xeon).", "Together these used 68 vCPU-minutes."]}}